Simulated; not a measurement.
{"formula": "Zr3RuGa3Ge2", "space_group": "P-62m", "property": "Mössbauer parameters", "of": {"nucleus": "99Ru"}, "method": {"name": "r²SCAN", "program": "dft", "known_error": "In our tests its isomer shifts missed 11 measured ones by 0.06 mm/s on average, of a range of 1.9."}, "notes": ["The parameters are for atoms at rest. Velocities are for the γ ray of 89.4 keV. The coupling is eQVzz, for the excited level's tabulated quadrupole moment Q of +231 mb (Stone, IAEA, INDC(NDS)-0833, 2021).", "The isomer shift is against Ru metal, from the density at the nucleus by a straight line that is fitted to the measured shifts of 11 sites. Four of those are complex ions, which we calculated in salts of our own choice. We haven't compared this nucleus's calculated couplings with measured ones."], "values": {"sites": {"Ru": {"isomer_shift_mm_per_s": -0.26, "quadrupole_coupling_mm_per_s": 0.16, "Vzz_1e21_V_per_m2": 2.12, "asymmetry": 0, "Vzz_axis": "along c"}}}, "structure": {"cell": {"a": 6.683, "c": 4.029}, "sites": [["Zr", "3f", 0.4122, 0, 0], ["Ru", "1a", 0, 0, 0], ["Ga", "3g", 0.762, 0, 0.5], ["Ge", "2d", "1/3", "2/3", 0.5]], "relaxed_in": "r²SCAN", "starting_structure": "a calculated one from the Alexandria database"}, "ground_state": {"method": "r²SCAN", "program": "dft", "energy_above_hull_meV_per_atom": 86, "magnetic_order": "none"}, "notes_on_the_results": {"notes": ["By Löwdin's projections, Ru's d orbitals hold 7.50 electrons, and dxy + dx²−y² − (dxz + dyz)/2 − dz² is +0.06, with z along the axis of Vzz. These counts move charge from anions to cations, so they compare only between sites with like neighbours, and to about 0.03 electron. A positive imbalance makes Vzz more positive, but uneven p orbitals, which aren't counted, often outweigh it."]}, "run_times": {"this_property": ["r²SCAN single point with electric field gradients (9 atoms, 2,880 k-points): 21 s on 16 vCPUs (AMD EPYC).", "r²SCAN single point with electric field gradients (9 atoms, 1,600 k-points): 76 s on 4 vCPUs (Intel Xeon).", "r²SCAN single point (9 atoms, 768 k-points, spin-polarised): 4.0 min on 4 vCPUs (Intel Xeon).", "Together these used 27 vCPU-minutes."]}}